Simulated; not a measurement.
{"property": "XPS core-level shifts at a defect", "host": "α-quartz SiO₂", "formula": "SiO2", "space_group": "P3_221", "defect": "As on a site of Si next to an interstitial H", "symbol": "As_Si–H_i(0)", "charge": 0, "series": ["Core-level shifts of As in α-quartz SiO₂", "Core-level shifts of the host's atoms around a guest on a site of Si next to an interstitial H in α-quartz SiO₂"], "method": "Every value is calculated by DFT, and not measured, in the plane-wave PAW program VASP 6.6.1. The cell has 144 sites, on a lattice from r²SCAN in our DFT code, with one mean-value k-point, a cutoff of 410 eV and the PAW files As_GW, H, O and Si_GW. The start is the lowest state of this charge in an earlier search of many sites, shapes and spins, in r²SCAN and HSE06. Its relaxation is in the meta-GGA r²SCAN, as a closed shell. That state's bonds, charges and core levels are used to choose at most three atoms, within 5.5 Å of the defect. On that structure, r²SCAN, the screened hybrid HSE06 and the GGA PBEsol give each one's binding energy as the difference of two total energies (ΔSCF), without and with a whole core hole. Its electron leaves the cell, the valence electrons relax, and the atoms and the other core electrons are held. The hole has no spin, and there is no spin–orbit coupling. Such an energy holds a constant of the PAW file, so only its shift is given, from a reference in the same supercell. Our own code aligns each cell with the perfect one by its far atoms' core levels, and takes out the potential of a charged defect's images, as Kumagai and Oba's point charges (Phys. Rev. B 89, 195205) in the crystal's calculated static permittivity. Bader charges are from critic2, with the smooth valence density summed in the whole density's basins, so they can differ from all-electron ones. The warm-ups start from neutral atoms' density, which in a charged cell draws a harmless warning from VASP's mixer (BRMIX).", "definitions": "A positive shift is to a higher binding energy. It's that between two peaks of one sample, with one Fermi level, in the limit of few defects. A defect that moves the Fermi level also moves all the peaks together, which isn't counted. A charged defect's own potential is counted, with no screening by free carriers or by a nearby defect of the other sign. The initial-state part is from the Kohn–Sham core level in the ground state, and the screening part is the rest, which is negative where the electrons screen the hole better than at the reference. The final state is the one that an SCF with a closed shell reached, and there are no satellites, widths or intensities. Few atoms lie beside a dilute defect, so a shift doesn't show that its peak could be seen. A small v is a vacancy.", "lab_check": "This method missed its lab check, whose mark was a mean miss of 25%. On 36 shifts of a host's atom with one or two known bonds changed, r²SCAN's mean miss was 0.63 eV, or 56% of the measured shifts' mean size (59% in HSE06 and 52% in PBEsol). Of the 34 that were measured at 0.3 eV or more, it gave 33 the right sign and 1 almost no shift, but it gave the smaller shift of Si–H in silicon the wrong sign. All are lines of O, C, Si, Ge or As, so no metal's line was checked, and none was measured at a lone defect in a bulk crystal. They are of the same bond at a surface, at an interface or in a film, where its strain, screening and charge differ. Our shift was too large in 13 of the 14 where our defect was charged (mostly O–H), and too small in 15 of the 22 where it was neutral. On 6 shifts between two forms of a guest, mostly in heavily doped or implanted samples, r²SCAN's mean miss was 2.55 eV (89%), with every sign right. Most of that miss is from two shifts in SiO₂ between forms of opposite charge, which it made about 2.5 times too large.", "known_error": "In our tests in r²SCAN, a cell about twice as large moved 35 shifts at 16 charged defects by a mean 0.02 eV (1.5% of their mean size) and at most 0.08, and 12 shifts at 6 neutral ones by a mean 0.04 eV (6%) and at most 0.15, at a deep defect in silicon. A cutoff of 600 eV with harder PAW files for the light elements moved 20 shifts by a mean 0.01 eV (0.7%). Like atoms' core levels in the perfect cells differ by up to 0.04 eV, and mostly by under 0.01, so a shift of under 0.1 eV means little. Searching 61 defects again, with three times the random moves, found a lower state at 7 of their 183 stable charges (4%).", "notes": ["H has no core level.", "This PAW file for As freezes the shallow 3d shell that holds the hole, which can put its shifts off, above all beside O or F. ", "In our tests on a few gas molecules, the frozen core of this PAW file for Si made Si 2p shifts about 10% larger than all-electron ΔSCF's in PySCF with bonds to F or Cl, and about 20% with bonds to O."], "lines": [{"line": "As 3d", "atom": "As1", "which": "the defect's own As", "neighbours_in_r²SCAN": "3 O at 1.77 to 1.79 Å", "Bader_charge_in_r²SCAN_e": 1.79, "against": "the line of As_Si(+1) in the same crystal", "shift_eV": {"r²SCAN": -3.12, "HSE06": -3.11, "PBEsol": -2.9}, "agreement_between_methods": "The three methods agree on the sign. They span 0.22 eV, or 7% of their mean size.", "parts_in_r²SCAN_eV": {"initial_state": -3.57, "screening": 0.45}, "alignment_and_images_included_in_r²SCAN_eV": -0.73, "reference_sites_in_r²SCAN": [{"neighbours": "4 O at 1.68 Å", "Bader_charge_e": 2.83}]}, {"line": "O 1s", "atom": "O3", "which": "an O that is bonded to H, and is on or near a site of its own, 1.0 Å from the nearest part of the defect", "neighbours_in_r²SCAN": "1 H at 0.97 Å and 1 Si at 1.60 Å", "Bader_charge_in_r²SCAN_e": -1.5, "against": "the line of O in the perfect crystal", "shift_eV": {"r²SCAN": -0.64, "HSE06": -0.64, "PBEsol": -0.66}, "agreement_between_methods": "The three methods agree on the sign. They span 0.02 eV, or 3% of their mean size.", "parts_in_r²SCAN_eV": {"initial_state": -0.82, "screening": 0.18}, "alignment_and_images_included_in_r²SCAN_eV": 0.01, "reference_sites_in_r²SCAN": [{"neighbours": "2 Si at 1.61 to 1.62 Å", "Bader_charge_e": -1.62}]}, {"line": "Si 2p", "atom": "Si7", "which": "of the Si at and around the defect, the one with the largest initial-state shift, which is on or near a site of its own, 2.2 Å from the nearest part of the defect", "neighbours_in_r²SCAN": "4 O at 1.60 to 1.63 Å", "Bader_charge_in_r²SCAN_e": 3.22, "against": "the line of Si in the perfect crystal", "shift_eV": {"r²SCAN": -0.51, "HSE06": -0.51, "PBEsol": -0.49}, "agreement_between_methods": "The three methods agree on the sign. They span 0.02 eV, or 4% of their mean size.", "parts_in_r²SCAN_eV": {"initial_state": -0.52, "screening": 0.01}, "alignment_and_images_included_in_r²SCAN_eV": 0.01, "reference_sites_in_r²SCAN": [{"neighbours": "4 O at 1.61 to 1.62 Å", "Bader_charge_e": 3.23}]}], "structure_in_r²SCAN": {"shape": "One As lies between the sites, with 3 O at 1.77 to 1.79 Å. One H lies between the sites, with 1 O at 0.97 Å. A 4-fold site of Si is empty, 1.46 Å from the As and 1.33 Å from the H. Those two atoms are 2.67 Å apart.", "largest_force_eV_per_Å": 0.02, "triplet_above_the_closed_shell_at_this_structure_and_k_point_eV": 5.47, "nearest_and_most_shifted_atoms": {"columns": "atom, x, y and z (Å from the defect's middle), Bader charge (e), and initial-state shift (eV; As 3d, O 1s and Si 2p) from its own site in the perfect crystal, or for one of the defect's own atoms from its reference", "rows": ["As1 0.266 -1.279 0.397 +1.79 -3.57", "H2 -0.412 1.244 -0.163 +0.70 –", "O3 -0.183 1.826 -0.906 -1.50 -0.82", "O4 -1.049 -0.135 0.710 -1.41 +0.32", "O5 1.543 -0.044 0.604 -1.39 -0.03", "O6 0.189 -1.172 -1.382 -1.38 +0.08", "Si7 -1.287 2.135 -2.027 +3.22 -0.52", "O8 -0.393 2.630 2.176 -1.61 -0.04", "O9 2.104 -2.861 -0.970 -1.62 +0.18", "Si10 1.144 -2.253 -2.137 +3.22 -0.02", "Si11 2.686 -0.313 1.728 +3.22 -0.08", "O12 2.313 -1.718 2.456 -1.62 +0.08", "O13 -2.184 0.881 -2.536 -1.61 -0.18", "Si14 -2.418 -0.135 1.576 +3.23 -0.01", "O15 -0.914 -4.044 0.474 -1.62 +0.15", "O16 -2.305 3.273 -1.455 -1.62 -0.23", "O17 0.266 -3.403 2.768 -1.62 +0.17", "O18 -0.460 2.666 -3.316 -1.61 -0.26"]}, "references": {"As_Si(+1)": "One As lies on a 4-fold site of Si, with 4 O at 1.68 Å."}, "primitive_cell_Å": ["4.9192 0.0000 0.0000", "-2.4596 4.2602 0.0000", "0.0000 0.0000 5.4160"], "supercell_matrix": [[-2, 1, 0], [-2, -3, 0], [2, 1, 2]], "nearest_image_Å": 13}, "run_times": ["r²SCAN relaxation in VASP, with core levels and a triplet's single point (145 atoms): 1,764 s on 16 vCPUs (AMD EPYC).", "r²SCAN relaxation of the perfect cell in VASP, with core levels and Bader charges (144 atoms): 271 s on 16 vCPUs (Intel Xeon).", "r²SCAN relaxation in VASP, with core levels, a triplet's single point and Bader charges (144 atoms): 1,133 s on 16 vCPUs (AMD EPYC).", "r²SCAN single point in VASP, and its Bader charges in critic2, 3 runs (144 to 145 atoms): 191 to 231 s each on 16 vCPUs (AMD EPYC, Intel Xeon).", "r²SCAN single points without a core hole and with each, in VASP, from a semilocal warm-up, 4 runs (144 to 145 atoms): 248 to 400 s each on 16 vCPUs (AMD EPYC, Intel Xeon).", "HSE06 single point without a core hole, in VASP, from a semilocal warm-up, 3 runs (144 to 145 atoms): 596 to 630 s each on 16 vCPUs (AMD EPYC, Intel Xeon).", "HSE06 single point with a core hole, in VASP, from a semilocal warm-up, 6 runs (144 to 145 atoms): 498 to 1,044 s each on 16 vCPUs (AMD EPYC, Intel Xeon).", "PBEsol single points without a core hole and with each, in VASP, from a semilocal warm-up, 4 runs (144 to 145 atoms): 152 to 336 s each on 16 vCPUs (AMD EPYC).", "PBEsol single point without a core hole, in VASP, from a semilocal warm-up (144 atoms): 74 s on 16 vCPUs (Intel Xeon)."]}